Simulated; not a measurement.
{"formula": "Ge2SiO6", "space_group": "Ibam", "property": "relaxed structure and formation energy", "method": {"name": "r²SCAN", "program": "dft", "known_error": "On oxides and halides in our tests, it missed measured formation enthalpies by 0.07 eV per atom and volumes by 1% on average."}, "notes": ["A learned potential took the relaxation's first steps, and DFT finished it. No distortion of lower symmetry was looked for, except any that an order of spins or orbitals brings, so the crystal may be unstable against one.", "The hull is built from a list of measured and predicted phases of these elements, in the same method. Most of those were relaxed by a learned potential and then loosely by DFT, which in a few left the potential's cell as it was.", "A label such as O1 counts that element's sites, in the structure's order.", "The formation energy is relative to diamond Ge, diamond Si and O₂ molecules.", "The gap in r²SCAN is typically 20 to 30% too narrow, by our tests."], "structure": {"cell": {"a": 5.161, "b": 11.198, "c": 9.37}, "sites": [["Ge", "8j", 0.1214, 0.1661, 0], ["Si", "4a", 0, 0, 0.25], ["O", "8j", 0.2092, 0.7996, 0], ["O", "16k", 0.1887, 0.0819, 0.1514]], "relaxed_in": "r²SCAN", "before_relaxation": {"source": "a calculated one from the Alexandria database", "space_group": "C2/c", "cell": {"a": 10.721, "b": 11.325, "c": 5.286, "beta": 118.53}, "sites": [["Ge", "8f", 0.2424, 0.0835, 0.3688], ["Si", "4e", 0, 0.2612, 0.25], ["O", "8f", 0.0958, 0.344, 0.5328], ["O", "8f", 0.1017, 0.1805, 0.165], ["O", "8f", 0.2294, 0.0469, 0.6806]]}}, "values": {"formation_energy_eV_per_atom": -2.144, "energy_above_hull_meV_per_atom": 76, "cohesive_energy_eV_per_atom": 5.42, "band_gap_eV": 4.66, "gap_is_direct": false, "least_direct_gap_eV": 4.71, "density_g_per_cm3": 3.3, "volume_Å3_per_atom": 15.04, "magnetic_order": "none", "dimensions_of_bonding": 3, "is_polar": false, "nearest_neighbours_Å": {"Si–O": 1.63, "Ge–O": 1.73}, "neighbours": {"Ge": "4 O (1 at 1.73, 2 at 1.74 and 1 at 1.75 Å) [GeO₄ tetrahedron]", "Si": "4 O at 1.63 Å [SiO₄ tetrahedron]", "O1": "2 Ge at 1.73 and 1.75 Å (133° apart)", "O2": "1 Si at 1.63 Å and 1 Ge at 1.74 Å (Si–O–Ge 131°)"}, "shortest_distances_of_other_pairs_Å": {"Ge–Si": 3.06, "Ge–Ge": 3.19}, "lowest_mixture_of_other_formulas": [{"formula": "GeO2", "space_group": "P4_2/mnm", "share_of_atoms": 0.667, "formation_energy_eV_per_atom": -1.818, "structure_is_from": "the Materials Project"}, {"formula": "SiO2", "space_group": "P3_221", "share_of_atoms": 0.333, "formation_energy_eV_per_atom": -3.021, "structure_is_from": "the Materials Project"}], "energy_above_that_mixture_meV_per_atom": 76}, "notes_on_the_results": {"notes": ["The crystal's relaxation began in space group C2/c with 18 atoms in the primitive cell, and ended within 0.03 Å of the higher symmetry of space group Ibam.", "Another structure of this formula, one from Alexandria in space group C2/c, is level with the crystal, and has nearly the same volume.", "No moments survive from a start with parallel spins.", "The band gap is indirect, from the zone-boundary point k = (0, 1, 0) to Γ. The least direct gap lies at Γ. Here k is in the reciprocal axes of the conventional cell."]}, "run_times": {"relaxation_and_ground_state": ["The learned potential PET-MAD, first guess at the structure, which DFT may not use (18 atoms): 13 s on 4 vCPUs (AMD EPYC).", "r²SCAN single point (18 atoms, 45 k-points, spin-polarised): 60 s on 4 vCPUs (AMD EPYC).", "r²SCAN relaxation, 3 runs (18 atoms): from 8 s (45 k-points, 4 steps) to 26 s (45 k-points, 13 steps) on 16 vCPUs (AMD EPYC), summing to 49 s.", "r²SCAN single point with band energies (18 atoms, 45 k-points, bands at 108 k-points): 8 s on 16 vCPUs (AMD EPYC).", "r²SCAN single point with band energies (18 atoms, 45 k-points, bands at 20 k-points): 10 s on 4 vCPUs (AMD EPYC).", "Together these used 21 vCPU-minutes."]}}